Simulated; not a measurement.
{"formula": "K2VBr2F4", "space_group": "Fmmm", "property": "electric field gradients and quadrupole couplings", "method": {"name": "r²SCAN+U (U = 1 eV on V)", "program": "dft", "known_error": "In our tests on 74 crystals, none a known magnet or with a U, 83 quadrupole couplings lay typically 10% from the measured ones, but small ones can be far off, and in four salts with nearly degenerate d orbitals Fe's Mössbauer splittings were mostly 1.6 to 3 times too large."}, "notes": ["The gradients are for atoms at rest. Vzz is the tensor's principal value of largest size. A coupling is the size of eQVzz/h, for the isotope's tabulated quadrupole moment Q (Stone, IAEA, INDC(NDS)-0833, 2021).", "The gradients are those of the magnetic state, whose order, uneven filling of the orbitals or slight distortion can give a site a gradient or an asymmetry that the structure's symmetry forbids. Where it makes a site's atoms differ, the largest is given. An NQR line leaves out the hyperfine field of that order, which would split it.", "The remaining notes are on the crystal's structure and ground state.", "In our tests on five chlorides and bromides, the gap in r²SCAN with a U was up to 1.5 eV too narrow. We have tested no fluoride, whose gap may be several eV too narrow.", "r²SCAN+U can choose the wrong magnetic order, or give one to a crystal that really has none.", "A U can give moments to a compound with one d electron that really has none, as it does the metal SrVO₃, and VO₂, whose ions really pair."], "caution": "The crystal's structure or ground state is in some doubt; see the notes after the results.", "values": {"sites": {"K": {"Vzz_1e21_V_per_m2": -1.61, "asymmetry": 0.02, "isotope": "39K", "quadrupole_coupling_size_MHz": 2.35, "highest_NQR_line_MHz": 1.18}, "V": {"Vzz_1e21_V_per_m2": -9.98, "asymmetry": 0.14, "isotope": "51V", "quadrupole_coupling_size_MHz": 12.5, "highest_NQR_line_MHz": 2.68}, "Br": {"Vzz_1e21_V_per_m2": 22.5, "asymmetry": 0.19, "Vzz_axis": "along a (towards a neighbouring V)", "isotope": "79Br", "quadrupole_coupling_size_MHz": 168, "highest_NQR_line_MHz": 84.6}, "F": {"Vzz_1e21_V_per_m2": 6.47, "asymmetry": 0.09}}}, "structure": {"cell": {"a": 8.78, "b": 9.564, "c": 9.583}, "sites": [["K", "8f", 0.25, 0.25, 0.25], ["V", "4a", 0, 0, 0], ["Br", "8g", 0.2887, 0, 0], ["F", "16m", 0, 0.1328, 0.1372]], "relaxed_in": "r²SCAN+U (U = 1 eV on V)", "starting_structure": "a calculated one, made by putting other elements into a structure from the Materials Project or the Crystallography Open Database and relaxing it with the learned potential PET-OMat"}, "ground_state": {"method": "r²SCAN+U", "program": "dft", "energy_above_hull_meV_per_atom": 8, "magnetic_order": "ferromagnetic", "kind_of_order_is_decided_in_this_method": false}, "notes_on_the_results": {"notes": ["By Löwdin's projections, Br's p orbital along the axis of Vzz holds 1.69 electrons, and the two across it 1.92 each on average. These counts move charge from anions to cations, so they compare only between sites with like neighbours, and to about 0.03 electron. In our tests such counts followed large changes of a gradient, but not always those of about 10%.", "The remaining notes are on the crystal's structure and ground state.", "The crystal's structure is within 0.1 Å of space group I4/mmm.", "The magnetic order is undecided, since the lowest states are too close to rank with confidence.", "The gap depends on the order: in r²SCAN+U and on the same k-points, another state, with opposed spins and no net moment, has a gap that is 0.08 eV wider.", "The electrons with a U may settle in several states, and this is the lowest that a search found in this cell."]}, "run_times": {"this_property": ["r²SCAN+U single point with electric field gradients (9 atoms, 6×6×6 k-mesh, spin-polarised): 50 s on 4 vCPUs (Intel Xeon).", "r²SCAN+U single point (9 atoms, 6×6×6 k-mesh, spin-polarised): 61 s on 4 vCPUs (Intel Xeon).", "Together these used 7.4 vCPU-minutes."]}}